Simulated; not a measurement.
{"formula": "RbTl2TiBr6", "space_group": "P-1", "property": "effective masses", "method": {"name": "r²SCAN+U+rVV10 without spin–orbit coupling or phonons, as the bare bands' conductivity masses, averaged over each edge's carriers at 300 K", "program": "The DFT code and BoltzTraP2 26.3.1"}, "notes": ["A carrier's mass is the harmonic mean over directions.", "The distance to the next band is the least at one k-point, among the states within 0.1 eV of the edge.", "A density-of-states mass is that of one band with both spins which would hold as many carriers.", "The moments are held in their order, which a real crystal may have lost at 300 K. Another order, even of nearly the same energy, can halve or double a heavy mass.", "These masses can depend strongly on the U, and with the same U two codes differed by a quarter in one of our tests. Real carriers in such a crystal may hop as small polarons, which are left out.", "Coordinates of k are in the reciprocal axes of the conventional cell.", "The remaining notes are on the crystal's structure and ground state.", "In our tests on five chlorides and bromides, the gap in r²SCAN with a U was up to 1.5 eV too narrow.", "r²SCAN+U+rVV10 can choose the wrong magnetic order, or give one to a crystal that really has none.", "A U can give moments to a compound with one d electron that really has none, as it does the metal SrVO₃, and VO₂, whose ions really pair.", "With a U, an order of the d orbitals can distort a crystal far more than it really does."], "caution": "Some of these results are doubtful; see the notes after them.", "values": {"electron_mass_mₑ": 4.3, "electron_masses_by_direction_mₑ": {"at 2° from a": 2.0, "at 23° from c": 7.1, "at 10° from the normal to the ac plane": 17}, "electron_density_of_states_mass_mₑ": 3.1, "effective_density_of_conduction_states_at_300_K_per_cm3": 1.4e+20, "conduction_bottom_at": "Γ", "distance_to_the_next_conduction_band_of_its_spin_eV": 0.02, "distance_to_the_conduction_bottom_of_the_other_spin_eV": 0.65, "hole_mass_mₑ": 2.9, "hole_masses_by_direction_mₑ": {"at 6° from [110]": 1.7, "at 6° from [1−10]": 2.8, "at 6° from the normal to the ab plane": 14}, "hole_density_of_states_mass_mₑ": 2.0, "effective_density_of_valence_states_at_300_K_per_cm3": 7.3e+19, "valence_top_at": "zone-boundary point k = (0.5, 0.5, 0.5)", "distance_to_the_next_valence_band_of_its_spin_eV": 0.94, "distance_to_the_valence_top_of_the_other_spin_eV": 0.94}, "structure": {"cell": {"a": 7.42, "b": 7.523, "c": 7.559, "alpha": 67.63, "beta": 67.75, "gamma": 67.7}, "sites": [["Rb", "1a", 0, 0, 0], ["Tl", "2i", 0.2678, 0.2595, 0.2707], ["Ti", "1h", 0.5, 0.5, 0.5], ["Br", "2i", 0.1755, 0.3803, 0.6784], ["Br", "2i", 0.3122, 0.8234, 0.6201], ["Br", "2i", 0.3846, 0.6815, 0.1777]], "relaxed_in": "r²SCAN+U+rVV10 (U = 1.4 eV on Ti)", "starting_structure": "a calculated one from the Alexandria database"}, "ground_state": {"method": "r²SCAN+U+rVV10", "program": "dft", "energy_above_hull_meV_per_atom": 41, "magnetic_order": "ferromagnetic", "kind_of_order_is_decided_in_this_method": false}, "notes_on_the_results": {"notes": ["The remaining notes are on the crystal's structure and ground state.", "The crystal's relaxation began in space group R3 with 10 atoms in the primitive cell, and didn't keep that symmetry.", "The magnetic order is undecided, since the lowest states are too close to rank with confidence. The spins lie 7.4 Å or more apart and hardly couple, so they would be paramagnetic at all but the lowest temperatures.", "The gap depends on the order: in r²SCAN+U+rVV10 and on the same k-points, another state, with opposed spins and no net moment, has a gap that is 0.21 eV wider."], "on_the_method": {"known_error": "We have no test on magnets or on bands as narrow as its electrons', whose masses depend strongly on the functional and the U, and whose real carriers often hop as small polarons."}}, "run_times": {"this_property": ["r²SCAN+U+rVV10 single point with band energies, 5 runs (10 atoms, 144 k-points, spin-polarised): from 15 s (bands at 76 k-points) to 57 s (bands at 302 k-points) on 16 vCPUs, summing to 2.6 min.", "BoltzTraP2, band interpolation and Boltzmann transport (10 atoms, 3 bands, 488 irreducible k-points): 4 s on 4 vCPUs (Intel Xeon).", "Together these used 41 vCPU-minutes."]}}